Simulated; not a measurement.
{"formula": "Ba2PdZn6Al", "space_group": "R-3m", "property": "Bader charges", "method": {"name": "r²SCAN, with Bader's analysis of the density", "program": "our DFT code", "known_error": "In our tests on over 100 crystals, our DFT code's and VASP's mean charges of an element differed by 0.01 e in the median, and by about 0.3 e at most, in perchlorates, where our DFT code's match a calculation with all the electrons."}, "notes": ["A Bader charge is not an oxidation state: in a salt it's usually smaller, and in an alloy it also counts how the atoms share the space.", "Our own script averages the atoms' charges, and gives any maximum of the density on a bond between two like atoms of a non-metal or metalloid to those atoms.", "Electrons between the atoms, as in an electride, count as an atom's unless the density has a maximum there."], "structure": {"cell": {"a": 6.64, "c": 17.684}, "sites": [["Ba", "6c", 0, 0, 0.2061], ["Pd", "3a", 0, 0, 0], ["Zn", "18h", 0.1319, 0.8681, 0.6204], ["Al", "3b", 0, 0, 0.5]], "relaxed_in": "r²SCAN", "starting_structure": "a calculated one from the Alexandria database"}, "values": {"mean_charges_e": {"Ba": 1.21, "Pd": -0.97, "Zn": -0.31, "Al": 0.39}, "mean_basin_volumes_Å3": {"Ba": 29.1, "Pd": 23.5, "Zn": 20.6, "Al": 20.0}}, "ground_state": {"method": "r²SCAN", "program": "our DFT code", "energy_above_hull_meV_per_atom": 75, "magnetic_order": "none"}, "run_times": {"this_property": ["Our DFT code, r²SCAN single point with Bader charges (10 atoms, 432 k-points): 30 s on 4 vCPUs (Intel Xeon)."]}}